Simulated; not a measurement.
{"formula": "CoPdP", "space_group": "P4/nmm", "property": "vacancy", "of": {"defect": "Pd vacancy", "charge": 0}, "method": {"name": "r²SCAN supercell, relaxed in a fixed cell", "program": "dft", "known_error": "In 25 pure metals the vacancy's energy was 0.3 eV from the measured one on average and up to 1.1 eV off; no alloy or metallic compound was checked, and of magnetic compounds only two oxides, whose O vacancies were 0.3 and 0.9 eV too high."}, "notes": ["It is in a supercell of 60 atoms that repeats every 9.9 Å.", "In the compound the chemical potential of Pd is at most its element's, and wherever it is lower, the vacancy costs less by as much."], "values": {"formation_energy_with_its_atom_put_in_its_element_eV": 0.99, "the_same_with_no_atom_moved_eV": 1.08, "element_as": "fcc Pd (space group Fm-3m, ferromagnetic in r²SCAN, unlike the real metal; the moments lower that metal by about 10 meV per Pd atom)", "change_of_net_moment_muB": 0.0}, "structure": {"origin_choice": 2, "cell": {"a": 3.584, "c": 5.801}, "sites": [["Co", "2a", 0.75, 0.25, 0], ["Pd", "2c", 0.25, 0.25, 0.3808], ["P", "2c", 0.25, 0.25, 0.7806]], "relaxed_in": "r²SCAN", "starting_structure": "a calculated one from the Materials Project"}, "ground_state": {"method": "r²SCAN", "program": "dft", "energy_above_hull_meV_per_atom": 0, "magnetic_order": "none"}, "notes_on_the_results": {"notes": ["Relaxing moves the nearest atoms: 5 P by 0.03 Å inwards on average.", "A learned potential (PET-OMat) gave DFT its first guess, and found no other low minimum by pushing the atoms around this vacancy."]}, "run_times": {"this_property": ["The learned potential PET-OMat, relaxations of a supercell with a vacancy (59 atoms, 1 defect position): 28 s on 16 vCPUs (AMD EPYC).", "r²SCAN relaxation in a fixed cell, 2 runs (3×3×3 k-mesh, 4 steps): 31 s (60 atoms) and 32 s (59 atoms) on 16 vCPUs (AMD EPYC).", "r²SCAN single point, 4 runs (59 atoms): from 27 s (3×3×3 k-mesh) to 1.8 min (192 k-points) on 16 vCPUs (AMD EPYC), summing to 3.9 min.", "r²SCAN single point, 2 runs (6 atoms): 8 s (270 k-points) and 25 s (1,920 k-points) on 4 vCPUs (AMD EPYC).", "Together these used 89 vCPU-minutes.", "Its runs, timed or not, include those on the perfect crystal, but not any shared ones behind its element's energy."]}}